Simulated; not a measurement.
{"subject": "A step of wet etching: the Ge–Ge bond of GeH–Ge at a corner of a ten-atom cage cut from germanium and capped with H, as on a (111) face, attacked in water by water, with 3 further water molecules", "context": "The cluster is a free molecule that stands for one site of germanium, with no lattice to hold it. The etchant is met in rinses and every aqueous bath. Clusters and etchants are crossed systematically, so this needn't be a workable etch, and one step's rate isn't a film's etch rate.", "cluster_smiles": "[GeH2]1[GeH]2[GeH2][GeH]3[GeH2][GeH]1[GeH2][GeH:1]([GeH2]2)[GeH2:2]3", "etchant_smiles": "[OH2:3]", "numbered_atoms": "1 is the centre, 2 leaves it, and 3 or an atom like it attacks. Protons on N, O, S and halogens are free to move, so the names are of the starting forms.", "total_charge": 0, "method": {"search": "A learned potential (OrbMol-v2), with a correction for the solvent that we fitted to DFT, searched at random for the complexes, intermediates and saddles, with protons passing directly or by way of the other molecules. It kept only paths on which the named etchant breaks the named bond, though a water may bind the centre too, and which leave the cluster's other bonds whole. So an attack by another of the molecules, on another bond or on a capping group may be faster. Most of that search ran on a quicker network that we taught to copy the potential, which then refined the lowest. All structures are closed shells, so no path by way of radicals, or of the solid's own electrons and holes, was searched.", "structures_and_vibrations": "B3LYP-D4 in PySCF, in a C-PCM continuum of water with SMD's radii (but at least 2 Å for metals), then converged the lowest candidates, followed each saddle downhill to both its ends by relaxations in short steps, and gave the vibrations, by differences of its forces. Its basis is def2-SVP on H to F, and def2-TZVP on heavier atoms without the main groups' f functions, with diffuse functions on N, chalcogens and halogens. Every structure, vibration and energy here is from DFT or beyond. ", "energies": "Final energies are single points by PySCF, in the def2-TZVPD basis with density fitting, in SMD's continuum of water at 25 °C, with SMD18's radii for Br and I and at least 2 Å for each metal. Elements past Kr have def2's scalar-relativistic core potentials, and there is no other relativity, no spin–orbit coupling and no counterpoise correction. The second continuum is C-PCM, with 1.2 times the van der Waals radii (1.32 Å for H, and at least 2.4 Å for metals) and no surface tensions. The values in a vacuum are on the same structures. There most ions with two or more negative charges don't bind their last electrons, which only the basis holds in.", "charges_and_bond_orders": "Charges, Wiberg's bond orders (both in intrinsic atomic orbitals) and frontier levels are ωB97M-V's in SMD. Atoms are numbered by their lines in that point's own structure, and angles are in degrees.", "free_energies": "A free energy adds to each method's energy the zero-point and thermal terms of a rigid rotor and harmonic oscillator, with Grimme's free-rotor entropy for soft modes, at 1 mol/L. Each state is the lowest arrangement that was found for it, with no symmetry number or entropy of conformers, so values are for one bond. Changes of conformer and of hydrogen bonds, the moves of protons away from an intermediate's centre or within the reactants' and products' complexes, and a metal's uptake of water are all taken to be fast.", "barriers_and_rates": "The barrier is the largest rise in free energy along the path, from the separate reactants, their complex, or any intermediate that is reached before that rise's top. B3LYP-D4, with estimated thermal terms, judges which minima off the path are so reached. But where such a minimum seemed deep enough to raise the barrier, and its way in lay within about 30 kJ/mol of that top, ωB97M-V at 25 °C settles it for all methods. Every method's barrier is along the path that is lowest by ωB97M-V, which needn't be its own lowest. Rates are Eyring's, with no tunnelling or recrossing. The continuum is that of pure water at 25 °C at every temperature, which is a rough stand-in for a hot or concentrated bath, and its own entropy is counted in the energy. Bringing molecules together costs a gas's entropy here, so a barrier from the separate reactants probably grows too fast with temperature, by roughly 15 kJ/mol in 100 K, and these rates give no reliable activation energy."}, "known_errors": "These calculations missed their check against measurements, in every method. On 31 measured rates of molecules in water, ωB97M-V's barriers are 13 kJ/mol (17%) off on average, which is over a hundredfold in rate. It orders 49 of 53 clearly different pairs of molecules' rates rightly, but its differences are about as far off as the measured ones are large. Against 19 etch rates of Si, Ge and their compounds, each taken as one site's barrier, it's 27 kJ/mol (30%) off, and orders only 16 of 21 clear pairs rightly, so it doesn't predict selectivities. Its 22 activation energies are 30 kJ/mol (51%) too low on average. No molecule tested an oxidation, fluoride's attack on Si, or any bond of Si or Ge but Si–O, and nothing tested HfO₂, ZrO₂, a low-k film or any III–V compound but AlN. For bonds of Ge, ωB97M-V rightly makes SiGe slower than Si in TMAH, but with a barrier 40 kJ/mol (46%) too high. That of Ge in H₂O₂ is 57 (83%) too high, which wrongly makes it slower than Si there, though it really etches far faster. In our own tests, three new searches in place of the one, with an earlier and less thorough way of following them up, moved 102 barriers by 4 kJ/mol (6%) on average, 13 of them by over 10, and by at most 26. Converging and vibrating the structures again in a triple-zeta basis on every atom moved 21 smaller cases' barriers by 1.2 kJ/mol (1.4%) on average, and by at most 4. The forces leave out the grid's response. Adding it, on a finer grid, moved 34 structures' free energies by 0.3 kJ/mol on average (0.4% of a typical barrier), and by at most 3.", "separate_reactants": {"about": "The zero of every level is the cluster alone at 1 mol/L, and the etchant together with its waters at 13.8 mol/L, which is pure water's 55.3 shared among such clusters, each in the continuum.", "cluster": {"centre": "Ge8", "centre's_charge": 0.04, "centre's_neighbours": [{"atoms": "Ge8–Ge10", "group": "GeH₂(Ge), which leaves", "length_ang": 2.441, "bond_order": 0.98, "charge": 0.17}, {"atoms": "Ge8–Ge7", "group": "GeH₂(Ge)", "length_ang": 2.441, "bond_order": 0.98, "charge": 0.17, "angle_from_the_leaving_atom": 109}, {"atoms": "Ge8–Ge9", "group": "GeH₂(Ge)", "length_ang": 2.441, "bond_order": 0.98, "charge": 0.17, "angle_from_the_leaving_atom": 109}, {"atoms": "Ge8–H22", "group": "H", "length_ang": 1.553, "bond_order": 0.96, "charge": -0.06, "angle_from_the_leaving_atom": 110}], "highest_filled_eV": -8.899, "lowest_empty_eV": 0.932}, "etchant_with_its_waters": {"molecules": "4 H₂O", "highest_filled_eV": -11.552}}, "mechanism": "direct: no adduct of the new group was found to lie on the path", "lowest_path_found": [{"point": "the reactants' complex", "molecules": "Ge₁₀H₁₆ + 4 H₂O", "free_energy_at_25_C_kJ_per_mol": {"ωB97M-V": 14.5, "PBE0-D3(BJ)": 13.5, "r²SCAN-D4": 15.1, "LC-ωPBE-D3(BJ)": 12.8, "ωB97M-V in C-PCM": 30.9}, "energy_without_thermal_terms_by_ωB97M-V_kJ_per_mol": -27.5, "centre": "Ge8", "centre's_charge": 0.04, "centre's_neighbours": [{"atoms": "Ge8–Ge10", "group": "GeH₂(Ge), which leaves", "length_ang": 2.442, "bond_order": 0.98, "charge": 0.17}, {"atoms": "Ge8–Ge7", "group": "GeH₂(Ge)", "length_ang": 2.441, "bond_order": 0.98, "charge": 0.16, "angle_from_the_leaving_atom": 109}, {"atoms": "Ge8–Ge9", "group": "GeH₂(Ge)", "length_ang": 2.439, "bond_order": 0.98, "charge": 0.17, "angle_from_the_leaving_atom": 108}, {"atoms": "Ge8–H26", "group": "H", "length_ang": 1.553, "bond_order": 0.96, "charge": -0.06, "angle_from_the_leaving_atom": 110}], "imaginary_modes_counted_as_real_per_cm": ["16i"]}, {"point": "held point 1", "what": "No lower saddle was found for this part, in which Ge8–O14 forms and Ge8–Ge10 breaks. In its place this is the structure relaxed with Ge8–Ge10 held apart, from which DFT falls to the bonded side when it's let go.", "force_left_on_that_bond_eV_per_ang": 0.14, "free_energy_at_25_C_kJ_per_mol": {"ωB97M-V": 162.0, "PBE0-D3(BJ)": 168.7, "r²SCAN-D4": 164.2, "LC-ωPBE-D3(BJ)": 185.9, "ωB97M-V in C-PCM": 179.5}, "energy_without_thermal_terms_by_ωB97M-V_kJ_per_mol": 115.3, "centre": "Ge8", "centre's_charge": 0.51, "centre's_neighbours": [{"atoms": "Ge8–Ge10", "group": "GeH₂(Ge), which leaves", "length_ang": 3.995, "bond_order": 0.06, "charge": -0.39}, {"atoms": "Ge8–Ge7", "group": "GeH₂(Ge)", "length_ang": 2.448, "bond_order": 0.97, "charge": 0.17, "angle_from_the_leaving_atom": 74}, {"atoms": "Ge8–Ge9", "group": "GeH₂(Ge)", "length_ang": 2.449, "bond_order": 0.97, "charge": 0.17, "angle_from_the_leaving_atom": 74}, {"atoms": "Ge8–O14", "group": "OH₂", "length_ang": 1.968, "bond_order": 0.54, "charge": -0.68, "hydrogen_bonds_accepted": 0, "angle_from_the_leaving_atom": 166}, {"atoms": "Ge8–H26", "group": "H", "length_ang": 1.548, "bond_order": 0.95, "charge": -0.07, "angle_from_the_leaving_atom": 96}]}, {"point": "intermediate 1", "what": "an intermediate with the bond broken and a new group on the centre", "molecules": "Ge₁₀H₁₈O + 3 H₂O", "free_energy_at_25_C_kJ_per_mol": {"ωB97M-V": 153.4, "PBE0-D3(BJ)": 152.8, "r²SCAN-D4": 147.9, "LC-ωPBE-D3(BJ)": 181.3, "ωB97M-V in C-PCM": 159.9}, "energy_without_thermal_terms_by_ωB97M-V_kJ_per_mol": 110.8, "centre": "Ge8", "centre's_charge": 0.39, "centre's_neighbours": [{"atoms": "Ge8–Ge10", "group": "GeH₂(Ge), which leaves", "length_ang": 3.42, "bond_order": 0.15, "charge": -0.15}, {"atoms": "Ge8–Ge7", "group": "GeH₂(Ge)", "length_ang": 2.443, "bond_order": 0.97, "charge": 0.19, "angle_from_the_leaving_atom": 95}, {"atoms": "Ge8–Ge9", "group": "GeH₂(Ge)", "length_ang": 2.444, "bond_order": 0.96, "charge": 0.18, "angle_from_the_leaving_atom": 95}, {"atoms": "Ge8–O11", "group": "OH₂", "length_ang": 2.272, "bond_order": 0.28, "charge": -0.73, "hydrogen_bonds_accepted": 0, "angle_from_the_leaving_atom": 166}, {"atoms": "Ge8–H26", "group": "H", "length_ang": 1.541, "bond_order": 0.95, "charge": -0.06, "angle_from_the_leaving_atom": 81}]}, {"point": "saddle 1", "what": "Between the two ends of its descents, H37 moves from O14 to Ge10.", "unstable_mode_per_cm": "1315i", "that_mode_mostly_changes": ["O14–H37", "Ge10–H37"], "free_energy_at_25_C_kJ_per_mol": {"ωB97M-V": 156.5, "PBE0-D3(BJ)": 151.7, "r²SCAN-D4": 142.3, "LC-ωPBE-D3(BJ)": 167.0, "ωB97M-V in C-PCM": 170.5}, "energy_without_thermal_terms_by_ωB97M-V_kJ_per_mol": 123.6, "centre": "Ge8", "centre's_charge": 0.54, "centre's_neighbours": [{"atoms": "Ge8–Ge10", "group": "GeH₂(Ge), which leaves", "length_ang": 4.229, "bond_order": 0, "charge": -0.14}, {"atoms": "Ge8–Ge7", "group": "GeH₂(Ge)", "length_ang": 2.446, "bond_order": 0.96, "charge": 0.15, "angle_from_the_leaving_atom": 98}, {"atoms": "Ge8–Ge9", "group": "GeH₂(Ge)", "length_ang": 2.451, "bond_order": 0.97, "charge": 0.16, "angle_from_the_leaving_atom": 74}, {"atoms": "Ge8–O14", "group": "OH₂", "length_ang": 1.889, "bond_order": 0.64, "charge": -0.74, "hydrogen_bonds_accepted": 0, "angle_from_the_leaving_atom": 42}, {"atoms": "Ge8–H26", "group": "H", "length_ang": 1.55, "bond_order": 0.95, "charge": -0.08, "angle_from_the_leaving_atom": 139}], "other_changing_bonds": [{"atoms": "Ge10–H37", "length_ang": 1.856, "bond_order": 0.53}, {"atoms": "O14–H37", "length_ang": 1.233, "bond_order": 0.39}]}, {"point": "the products' complex", "molecules": "Ge₁₀H₁₈O + 3 H₂O", "free_energy_at_25_C_kJ_per_mol": {"ωB97M-V": 49.1, "PBE0-D3(BJ)": 60.9, "r²SCAN-D4": 51.7, "LC-ωPBE-D3(BJ)": 50.9, "ωB97M-V in C-PCM": 68.4}, "energy_without_thermal_terms_by_ωB97M-V_kJ_per_mol": 7.5, "centre": "Ge8", "centre's_charge": 0.57, "centre's_neighbours": [{"atoms": "Ge8–Ge10", "group": "GeH₃(Ge), which leaves", "length_ang": 4.572, "bond_order": 0, "charge": 0.28}, {"atoms": "Ge8–Ge7", "group": "GeH₂(Ge)", "length_ang": 2.445, "bond_order": 0.96, "charge": 0.14}, {"atoms": "Ge8–Ge9", "group": "GeH₂(Ge)", "length_ang": 2.447, "bond_order": 0.96, "charge": 0.14}, {"atoms": "Ge8–O13", "group": "OH", "length_ang": 1.85, "bond_order": 0.72, "charge": -0.86, "hydrogen_bonds_accepted": 1}, {"atoms": "Ge8–H26", "group": "H", "length_ang": 1.553, "bond_order": 0.93, "charge": -0.09}]}], "barrier": {"at_25_C_kJ_per_mol": {"ωB97M-V": 162.0, "PBE0-D3(BJ)": 168.7, "r²SCAN-D4": 164.2, "LC-ωPBE-D3(BJ)": 185.9, "ωB97M-V in C-PCM": 179.5}, "range_over_the_methods_kJ_per_mol": 23.9, "that_range_as_percent_of_ωB97M-V's_barrier": 15, "by_ωB97M-V_it_runs": "from the separate reactants to held point 1", "its_parts_by_ωB97M-V_kJ_per_mol": {"energy_in_a_vacuum": 202.0, "the_continuum": -86.8, "zero_point_energy": 1.4, "thermal_enthalpy": 1.2, "minus_T_times_entropy": 44.2}, "the_same_rise_by_the_structures'_B3LYP-D4_kJ_per_mol": 170.4}, "rates": [{"celsius": 25, "barrier_by_ωB97M-V_kJ_per_mol": 162.0, "log10_of_the_rate_per_second_in_pure_water": {"ωB97M-V": -15.6, "PBE0-D3(BJ)": -16.8, "r²SCAN-D4": -16.0, "LC-ωPBE-D3(BJ)": -19.8, "ωB97M-V in C-PCM": -18.7}}, {"celsius": 80, "barrier_by_ωB97M-V_kJ_per_mol": 170.9, "log10_of_the_rate_per_second_in_pure_water": {"ωB97M-V": -12.4, "PBE0-D3(BJ)": -13.4, "r²SCAN-D4": -12.7, "LC-ωPBE-D3(BJ)": -16.0, "ωB97M-V in C-PCM": -15.0}}, {"celsius": 160, "barrier_by_ωB97M-V_kJ_per_mol": 184.0, "log10_of_the_rate_per_second_in_pure_water": {"ωB97M-V": -9.2, "PBE0-D3(BJ)": -10.0, "r²SCAN-D4": -9.5, "LC-ωPBE-D3(BJ)": -12.1, "ωB97M-V in C-PCM": -11.3}}], "net_reaction": {"about": "That bond's reaction with the neutral reagent, between separate molecules in the continuum with no explicit water, each at 1 mol/L but for water, which is pure. Against eight measured equilibria, ωB97M-V's net reactions are 28 kJ/mol (109%) too favourable for the four in which HF replaces a borate's OH, and 6 (47%) off on average for the rest.", "smiles": "O + [GeH2]1[GeH]2[GeH2][GeH]3[GeH2][GeH]1[GeH2][GeH]([GeH2]2)[GeH2]3 >> [OH][GeH]1[GeH2][GeH]2[GeH2][GeH]([GeH3])[GeH2][GeH]([GeH2]1)[GeH2]2", "free_energy_at_25_C_kJ_per_mol": {"ωB97M-V": 50.8, "PBE0-D3(BJ)": 62.0, "r²SCAN-D4": 51.9, "LC-ωPBE-D3(BJ)": 56.1, "ωB97M-V in C-PCM": 62.1}, "energy_without_thermal_terms_by_ωB97M-V_kJ_per_mol": 29.4}, "other_saddles_or_held_points": {"about": "These are the structures' own B3LYP-D4 energies, with no thermal terms, above the reactants' complex. None is on the paths above.", "list": [{"between": ["intermediate 1", "an intermediate with the bond broken and a new group on the centre"], "is_a_saddle": true, "energy_kJ_per_mol": 146.1, "changing_bonds_ang": ["O–H 1.17", "O–H 1.25"]}, {"between": ["the products' complex", "an intermediate with the bond broken and a new group on the centre"], "is_a_saddle": true, "energy_kJ_per_mol": 146.3, "changing_bonds_ang": ["Ge–H 1.91", "O–H 1.20"]}, {"between": ["the products' complex", "an intermediate with the bond broken and a new group on the centre"], "is_a_saddle": true, "energy_kJ_per_mol": 154.4, "changing_bonds_ang": ["Ge–O 2.80", "Ge–H 1.85", "O–H 1.25"]}, {"between": ["intermediate 1", "an intermediate with the bond broken and a new group on the centre"], "is_a_saddle": false, "energy_kJ_per_mol": 157.2, "changing_bonds_ang": ["Ge–O 3.46"]}, {"between": ["the reactants' complex", "an intermediate with the bond broken and a new group on the centre"], "is_a_saddle": false, "energy_kJ_per_mol": 161.6, "changing_bonds_ang": ["Ge–Ge 4.79"]}]}, "starts_in_the_search": 10147, "doubts": ["Some of these results are doubtful; see the notes after them."], "series": ["MH–M′ in a ten-atom cage, as on a (111) face, in which what changes is the elements", "GeH–Ge at a corner of a ten-atom cage cut from germanium and capped with H, as on a (111) face with each etchant"], "structures_ang": {"the separate cluster": ["Ge -1.566 -1.722 1.579", "Ge -0.397 -2.368 -0.465", "Ge -1.221 -1.020 -2.326", "Ge -0.829 1.345 -1.867", "Ge -1.996 1.979 0.180", "Ge -1.174 0.641 2.050", "Ge 1.222 1.018 2.327", "Ge 2.399 0.383 0.285", "Ge 1.996 -1.979 -0.183", "Ge 1.566 1.723 -1.577", "H -3.085 -1.989 1.428", "H -1.077 -2.589 2.766", "H -0.651 -3.872 -0.757", "H -2.734 -1.277 -2.541", "H -0.509 -1.432 -3.639", "H -1.352 2.201 -3.052", "H -3.522 1.771 0.009", "H -1.782 3.486 0.470", "H -1.921 1.045 3.350", "H 1.754 0.193 3.526", "H 1.493 2.508 2.656", "H 3.922 0.628 0.463", "H 2.546 -2.853 0.972", "H 2.758 -2.403 -1.464", "H 1.837 3.226 -1.313", "H 2.324 1.357 -2.878"], "the reactants' complex": ["Ge -0.327 -2.457 -0.501", "Ge 0.494 -0.576 -1.823", "Ge -1.209 -0.038 -3.491", "Ge -3.281 0.606 -2.367", "Ge -4.063 -1.236 -0.967", "Ge -2.355 -1.799 0.686", "Ge -1.915 0.151 2.086", "Ge -1.168 2.023 0.709", "Ge 0.877 1.423 -0.477", "Ge -2.884 2.551 -0.946", "O 3.640 -1.573 0.239", "O 3.484 1.087 3.078", "O 2.009 -1.129 2.420", "O 5.030 0.737 0.829", "H -0.656 -3.630 -1.461", "H 0.747 -2.980 0.480", "H 1.820 -0.984 -2.526", "H -1.465 -1.259 -4.412", "H -0.722 1.115 -4.404", "H -4.362 0.947 -3.429", "H -5.384 -0.839 -0.262", "H -4.380 -2.477 -1.841", "H -2.852 -2.974 1.571", "H -3.195 0.543 2.866", "H -0.839 -0.186 3.150", "H -0.910 3.262 1.610", "H 2.049 1.228 0.508", "H 1.280 2.585 -1.421", "H -2.436 3.761 -1.805", "H -4.202 2.968 -0.244", "H 2.496 -1.340 1.586", "H 3.204 -1.493 -0.623", "H 3.949 0.907 3.908", "H 4.166 -0.741 0.340", "H 2.904 0.298 2.927", "H 1.114 -0.887 2.137", "H 4.822 1.460 0.218", "H 4.520 0.944 1.651"], "held point 1": ["Ge 1.249 1.439 0.519", "Ge 1.872 0.071 -1.404", "Ge 1.238 1.209 -3.472", "Ge -1.195 1.498 -3.585", "Ge -1.631 3.060 -1.745", "Ge -1.121 2.015 0.405", "Ge -2.494 0.010 0.651", "Ge -1.199 -2.012 0.178", "Ge 0.746 -2.095 -1.308", "Ge -2.459 -0.662 -3.365", "O 2.195 -0.598 4.271", "O 2.270 -2.260 2.051", "O -0.524 -0.450 3.739", "O -0.317 -2.279 1.917", "H 1.594 0.736 1.851", "H 2.079 2.748 0.486", "H 3.400 -0.207 -1.358", "H 2.014 2.554 -3.532", "H 1.779 0.363 -4.658", "H -1.401 2.377 -4.870", "H -0.801 4.370 -1.849", "H -3.117 3.510 -1.704", "H -1.475 2.957 1.588", "H -3.001 -0.155 2.106", "H -3.735 0.029 -0.264", "H -2.051 -3.305 0.157", "H 1.671 -3.188 -0.715", "H 0.291 -2.586 -2.696", "H -2.091 -1.117 -4.863", "H -3.849 0.020 -3.801", "H 2.692 0.233 4.198", "H 2.460 -0.979 5.124", "H 2.363 -1.656 2.825", "H 2.639 -1.770 1.299", "H -0.720 0.407 3.327", "H 0.427 -0.402 3.997", "H 0.701 -2.332 1.887", "H -0.497 -1.556 2.613"], "intermediate 1": ["Ge -2.587 0.595 -0.630", "Ge -1.358 1.709 1.159", "Ge -1.994 0.795 3.333", "Ge -1.545 -1.610 3.447", "Ge -2.966 -2.618 1.727", "Ge -2.297 -1.823 -0.484", "Ge 0.035 -2.401 -0.917", "Ge 1.572 -0.884 0.225", "Ge 1.036 1.437 0.775", "Ge 0.921 -2.102 3.354", "O 2.487 -0.348 -1.783", "O 2.289 3.112 -3.120", "O 4.196 1.764 -1.667", "O 0.524 0.941 -3.199", "H -4.092 0.951 -0.546", "H -2.108 1.116 -2.014", "H -1.661 3.233 1.104", "H -1.199 1.567 4.422", "H -3.488 1.139 3.580", "H -2.158 -2.064 4.812", "H -2.828 -4.165 1.741", "H -4.482 -2.325 1.911", "H -3.148 -2.504 -1.592", "H 0.347 -2.349 -2.431", "H 0.350 -3.834 -0.429", "H 2.979 -1.401 0.584", "H 1.842 1.796 2.047", "H 1.523 2.362 -0.360", "H 0.945 -1.325 1.858", "H 0.696 -3.509 2.616", "H 3.166 0.371 -1.685", "H 1.779 0.054 -2.343", "H 1.881 3.842 -2.631", "H 1.596 2.416 -3.161", "H 4.221 2.116 -0.764", "H 3.558 2.346 -2.150", "H -0.316 0.994 -2.711", "H 0.284 0.607 -4.078"]}, "notes_on_the_results": {"doubts": ["The highest point of the climb is held point 1, and no saddle, so the barrier is only a rough one."]}, "run_times": ["search by a learned potential (OrbMol-v2) plus a model of solvation (38 atoms): 1,133 s on 32 vCPUs (AMD EPYC).", "convergence of saddles, with the descents to their ends, by B3LYP-D4 in C-PCM water, in PySCF, 7 runs (38 atoms): 3,144 to 5,571 s each on 32 vCPUs (AMD EPYC).", "relaxation of the lowest candidates by B3LYP-D4 in C-PCM water, in PySCF, 4 runs (29 to 38 atoms): 2,268 to 6,202 s each on 32 vCPUs (AMD EPYC, Intel Xeon).", "vibrations by B3LYP-D4 in C-PCM water, in PySCF, 19 runs (26 to 38 atoms): 1,278 to 4,585 s each on 32 vCPUs (AMD EPYC, Intel Xeon).", "def2-TZVPD single points in PySCF, in four functionals in SMD water, and in ωB97M-V also in C-PCM and a vacuum, 8 runs (29 to 38 atoms): 872 to 4,019 s each on 16 vCPUs (AMD EPYC, Intel Xeon).", "search by a learned potential (OrbMol-v2) plus a model of solvation, 3 runs (12 to 29 atoms): 34 to 367 s each on 16 vCPUs (AMD EPYC).", "relaxation of the lowest candidates by B3LYP-D4 in C-PCM water, in PySCF (26 atoms): 186 s on 16 vCPUs (AMD EPYC).", "relaxation of the lowest candidates by B3LYP-D4 in C-PCM water, in PySCF, 2 runs (3 to 12 atoms): 17 to 133 s each on 4 vCPUs (AMD EPYC).", "vibrations by B3LYP-D4 in C-PCM water, in PySCF, 2 runs (3 to 12 atoms): 7 to 235 s each on 4 vCPUs (AMD EPYC, Intel Xeon).", "search by a learned potential (OrbMol-v2) plus a model of solvation (3 atoms): 10 s on 4 vCPUs (AMD EPYC).", "def2-TZVPD single points in PySCF, in four functionals in SMD water, and in ωB97M-V also in C-PCM and a vacuum (26 atoms): 1,118 s on 8 vCPUs (AMD EPYC).", "def2-TZVPD single points in PySCF, in four functionals in SMD water, and in ωB97M-V also in C-PCM and a vacuum, 2 runs (3 to 12 atoms): 18 to 81 s each on 4 vCPUs (AMD EPYC)."]}